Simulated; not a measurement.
{"formula": "CaAl2", "space_group": "Fd-3m", "property": "relaxed structure and ground state", "method": {"name": "SCAN", "program": "VASP 6.6.1", "in_general": "The crystal is relaxed with density functional theory in VASP, a plane-wave PAW code, using SCAN, a meta-GGA functional, with spin. DFT starts from a learned potential's guess (PET-MAD or PET-OMat) where that lies near the starting structure, and from the starting structure too where the guess goes far. A few collinear magnetic orders are tried wherever a moment survives, and the relaxation keeps the starting symmetry unless such an order lowers it. All this is at 0 K, for perfectly ordered crystals, without zero-point energy, spin–orbit coupling, a Hubbard U or long-range dispersion forces. VASP gives the energies, forces and stresses, and our own optimiser moves the atoms and the cell, with the stress corrected for the finite cutoff."}, "structure": {"origin_choice": 2, "cell": {"a": 7.969}, "sites": [["Ca", "8a", 0.125, 0.125, 0.125], ["Al", "16d", 0.5, 0.5, 0.5]], "relaxed_in": "SCAN", "starting_structure": "a measured one from the Crystallography Open Database", "before_relaxation": {"space_group": "Fd-3m", "origin_choice": 2, "cell": {"a": 8.02}, "sites": [["Ca", "8a", 0.125, 0.125, 0.125], ["Al", "16d", 0.5, 0.5, 0.5]]}}, "values": {"volume_Å3_per_atom": 21.08, "density_g_per_cm3": 2.47, "formation_energy_eV_per_atom": -0.342, "band_gap_eV": 0.0, "magnetic_order": "none"}, "measured": ["Measured at an unlisted temperature: a = 8.020 Å (Zeitschrift für Kristallographie 100, 540, 1939; COD 1010450). Cells that old were often given in kX units, and so may be 0.2% too short. The relaxed volume is 1.9% smaller."], "notes_on_the_results": {"notes": ["Relaxed CaAl₂: space group Fd-3m, 6 atoms in the primitive cell, 21.08 Å³ per atom, 2.47 g/cm³", "Neighbours: Ca has 12 Al at 3.30 Å and 4 Ca at 3.45 Å. Al has 6 Al at 2.82 Å and 6 Ca at 3.30 Å [icosahedron].", "Formation energy: −0.342 eV per atom, from fcc Ca (space group Fm-3m) and fcc Al (space group Fm-3m).", "Magnetism: no moments survive from a start with parallel spins.", "Band gap (SCAN): none, so it is a metal. The density of states at the Fermi level, averaged over about 0.1 eV, is 0.44 per eV per atom."]}, "run_times": {"this_calculation": ["VASP, SCAN single point, 2 runs (6 atoms): 62 s (7×7×7 k-mesh) and 70 s (4×4×4 k-mesh, spin-polarised, light settings) on 4 vCPUs (AMD EPYC).", "The learned potential PET-OMat, finite-difference Hessian to precondition DFT's relaxation (6 atoms): 8 s on 4 vCPUs (AMD EPYC).", "VASP, SCAN relaxation (6 atoms, 6×6×6 k-mesh, 3 steps): 2.7 min on 4 vCPUs (AMD EPYC).", "VASP, SCAN single point with band energies (6 atoms, 7×7×7 k-mesh, bands at 45 k-points): 2.6 min on 4 vCPUs (AMD EPYC).", "Together these used 31 vCPU-minutes."]}}